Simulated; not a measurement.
{"formula": "ScSe2", "space_group": "C2/m", "property": "point defect", "of": {"defect": "P on Se's site", "site": ["Se", "4i", 0.459, 0, 0.7884]}, "method": {"name": "HSE06 supercell at one k-point, with the atoms held where r²SCAN left them after a search in PBEsol, and corrected for its size", "program": "VASP 6.6.1, with our DFT code for the band gap and the permittivities, and pydefect 0.10.1 for the correction"}, "notes": ["Only the nearest neighbours are listed, so longer bonds may be left out."], "caution": "Some of these results are doubtful; see the notes after them.", "values": {"host_band_gap_eV": 0.9}, "structure": {"cell": {"a": 14.258, "b": 3.891, "c": 5.368, "beta": 99.61}, "sites": [["Sc", "4i", 0.1761, 0, 0.2168], ["Se", "4i", 0.1872, 0, 0.7228], ["Se", "4i", 0.459, 0, 0.7884]], "relaxed_in": "r²SCAN", "starting_structure": "a calculated one from the Alexandria database"}, "ground_state": {"method": "r²SCAN", "program": "our DFT code", "energy_above_hull_meV_per_atom": 58, "magnetic_order": "none"}, "notes_on_the_results": {"notes": ["Charges from +1 to −1 were calculated, in a supercell of 48 atoms whose images lie 9.5 Å apart. There, at one mean-value k-point, away from Γ, VASP relaxed ten defect structures with PBEsol, and then, with r²SCAN, the best at each charge that the defect held. A relaxation stops, often at its first step in the second functional, once it is predicted to gain under 4 meV more in the first or 8 meV in the second, and that gain is counted. One that runs out of steps may have up to 50 meV left. The size correction (after Kumagai and Oba) uses a static permittivity of 12 to 24 by axis. Of two sites it is on the one that is lowest at a charge of −1, by 0.40 eV in PBEsol. Its other charges were started only there, and on another site its levels may differ.", "VASP then ran HSE06 on two of the defect's structures and on the perfect cell, with the atoms held. Those are the states that were stable in r²SCAN or might become so, and the hybrid hasn't tested any other charge. The valence-band top is the perfect cell's highest level, moved by r²SCAN's step from its k-point to the true top, and the gap of 0.9 eV is HSE06's by our DFT code.", "As the Fermi level rises through the gap, the defect's charge seems to go from +1 to −1. (+1/−1) isn't settled: at a charge of 0, its electron might trap itself in so polar a crystal, and no distortion that would trap it was calculated. Whatever that state's energy, the charges +1 and −1 cross 0.46 eV above the valence-band top and 0.44 eV below the conduction-band bottom, so the donor level is at least that deep. The charge of −1 may not be stable at all, since the state at a charge of 0 may lie lower.", "Counting from the valence-band top, the study from r²SCAN's energies, in the same gap, has (+1/−1) unsettled at 0.31 eV. Not all of that study's levels are settled.", "At a charge of −1, it has 1 Se at 2.27 Å and 2 Sc at 2.54 Å, where Se had 1 Se at 2.38 Å and 2 Sc at 2.73 Å, and lies 0.3 Å off the site. At a charge of +1, it has 2 Se at 2.23 to 2.64 Å and 2 Sc at 2.70 Å, where Se had 1 Se at 2.38 Å and 2 Sc at 2.73 Å, and lies 0.4 Å off the site.", "Not every starting structure settled in the search for a distortion that traps a hole at a charge of −1, so a lower state at a charge of 0 may have been missed.", "The remaining notes are on the crystal's structure and ground state.", "In r²SCAN, a gap as narrow as this crystal's is often half the real one, or less."], "on_the_method": {"known_error": "Only two deep acceptors' levels were checked, which were 0.06 and 0.13 eV deeper than measured."}}, "run_times": {"this_property": ["Our DFT code, r²SCAN single point (6 atoms, 72 k-points): 6 s on 4 vCPUs (AMD EPYC).", "Our DFT code, HSE06 single point with band energies (6 atoms, 135 k-points, bands at 6 k-points): 2.0 min on 16 vCPUs (AMD EPYC).", "Our DFT code, r²SCAN single point with band energies (6 atoms, 144 k-points, bands at 4 k-points): 7 s on 4 vCPUs (AMD EPYC).", "Our DFT code, r²SCAN DFPT Γ-point phonons, permittivity and Born charges with their ground state (6 atoms, 162 k-points, further k-points of its own for the field's response): 33 s on 16 vCPUs (AMD EPYC).", "pydefect, finite-size charge corrections, 11 runs: 2 to 3 s each on 4 vCPUs (AMD EPYC), summing to 24 s.", "Its runs, timed or not, include those on the perfect crystal, and the semilocal search for the defect's structures."]}}